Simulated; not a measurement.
{"material": "amorphous SiO₂/largely crystalline HfO₂ with an oxide layer of Nb, at 10.9×10¹⁴ cations/cm²", "family": "thinner and thicker dipole layers between amorphous silica and largely crystalline hafnia", "design": {"dopant": "Nb", "codopant": null, "share": 50, "cations": 12}, "added_cations_1e14_per_cm2": {"Nb": 10.88}, "method": "Learned potentials made this structure. NEP89 quenched the two films, and PET-MAD relaxed them, and then, with every mass set to 25 u, melted the middle of the stack at 5000 K, held it at 3200 K for 4.5 ps, cooled it to 1400 K in 9 ps and then to 100 K, and relaxed it. r²SCAN at 500 eV (PAW, Γ point, dipole correction) then relaxed it for up to 12 steps, towards 0.12 eV/Å. Atoms tagged 0 stayed where the potentials put them, and those tagged 2 moved as one body. The undoped stacks' and crystalline oxides' values were calculated beforehand in the DFT code, with the same PAW files. A threshold shift is the vacuum step of a blank, which is the same stack with a layer of HfO₂, less this stack's. The blank's layer has as many cations as this one. What HSE06 adds to the blank is taken from a blank with eight. No cell was tested for whether bonds still join the silica to the hafnia.", "check_against_measurements": "At this dose the method failed its check. With La, Al and Y, mean shifts from the blank were 0.37 V off, where predicting no shift gives 0.29, though the three came out in the measured order. From the stack with no layer, which wasn't the check's zero, they were 0.20 V off. The measured values were interpolated or scaled from other doses, and the other elements and quantities are unchecked at this one. No measured shift was compared for Nb.", "limits": "There is no silicon channel, gate metal or fixed charge, and the layer was put at the interface by hand. The potentials have no explicit long-range electrostatics. PET-MAD's energies favour large dipoles more than r²SCAN's do, so it probably exaggerates differences between layers. The slab's free faces can set its gap. The melt's height is fixed by an assumed volume for each oxide, which the added thickness mostly repeats.", "note": "This is one small glass. Its step scatters from glass to glass by 0.6 to 1.2 V, depending on the layer, so only the mean of many is a prediction. A state's shares are as the DFT code divides it among the atoms, and another division would give other shares.", "zero_of_the_shifts": "The blank only adds HfO₂ to HfO₂, which should shift nothing, yet its vacuum step lies 0.41 ± 0.05 V from that of the stack with no layer, for an unknown cause. So the zero of these shifts is unsure by about that much, and those from the blank were mostly more negative than the measured ones.", "threshold_shift_of_all_cells_V": {"mean": -0.447, "standard_error": 0.063, "cells": 127, "mean_from_the_stack_with_no_layer": -0.03}, "r2SCAN": {"vacuum_step_hafnia_less_silica_eV": -0.86, "slab_gap_eV": 2.908, "highest_filled_state_shares": {"Si": 0.0, "O": 0.95, "Hf": 0.05, "Nb": 0.0}, "lowest_empty_state_shares": {"Si": 0.01, "O": 0.31, "Hf": 0.01, "Nb": 0.67}, "threshold_shift_V": -1.07, "largest_force_left_eV_per_angstrom": 0.087, "dopants": {"Nb": {"effective_coordination_number": 4.56, "oxygen_bond_angstrom": 1.904, "share_of_its_oxygens_on_Si": 0.31, "share_of_its_oxygens_on_Hf": 0.29}}, "Si_O_Si_bridges": 41, "oxygens_on_one_Si": 14, "O_O_bonds": 0}, "structure_from_the_learned_potentials": {"cell_angstrom": [10.5, 10.5, 32.0], "elements": "Si Si O O Si O O Si O Si Si Si O O O O Si Si O O O O Si O O O O O Si O Si O O O O O Si O Si O Si O O O O O O O O O Si O Si Si Si Si O Si O O O O O Si Si O O O O O O Si O Hf O Hf O O O O O O O O O Hf O Hf Hf O O O O O O Hf Hf O Hf Hf O O O O O O Hf Hf O Hf Hf Hf O O Hf O Hf O O Hf O Hf O O Hf Hf O Hf O O O O O O Hf O O O O Hf O Hf O O O O O Nb O O O O O O Nb O Nb O Nb O O O O Nb Nb O Nb O O O O O O O O O O Nb Nb O O O O Nb Nb Nb", "tags": "011000010001101000101101010110100101011010111000000101110001111011010101222121111121211212211212111121122221112122212222222212112221112211221111111111111111111111111111111111111111111111", "positions_angstrom": [[4.136, 7.156, 6.666], [6.428, 9.418, 11.759], [8.279, 2.898, 11.519], [8.192, 3.64, 8.984], [0.783, 10.255, 6.318], [3.46, 0.611, 9.35], [5.888, 6.121, 8.885], [0.551, 0.944, 17.535], [10.328, 5.417, 8.263], [1.398, 2.364, 6.812], [1.23, 7.497, 6.237], [5.13, 7.972, 14.149], [7.1, 2.04, 13.896], [1.045, 3.868, 6.388], [2.443, 3.862, 10.688], [9.166, 0.664, 9.183], [3.33, 0.616, 7.743], [4.938, 7.411, 9.282], [9.95, 5.633, 20.906], [4.761, 0.127, 7.204], [4.602, 2.323, 10.836], [9.254, 7.58, 12.256], [5.347, 4.935, 7.863], [0.19, 10.082, 12.381], [4.253, 4.158, 8.772], [3.688, 8.625, 14.527], [7.31, 9.97, 7.419], [10.254, 4.449, 10.773], [8.402, 7.153, 10.938], [4.71, 5.647, 6.547], [8.657, 4.126, 10.498], [0.608, 2.029, 8.193], [0.932, 1.259, 5.683], [0.979, 10.329, 9.907], [3.703, 7.352, 8.225], [5.002, 4.806, 11.21], [5.804, 9.42, 7.487], [2.699, 0.689, 11.804], [2.534, 7.213, 11.161], [8.168, 1.87, 7.038], [0.173, 1.169, 9.508], [9.794, 10.191, 6.914], [2.622, 3.954, 17.317], [5.118, 10.19, 11.186], [0.958, 8.652, 14.516], [0.265, 6.257, 5.794], [1.03, 7.616, 7.867], [5.348, 8.243, 6.419], [2.071, 10.156, 7.336], [5.714, 8.797, 8.991], [7.937, 3.423, 7.411], [0.428, 2.077, 10.844], [8.584, 0.428, 7.661], [1.494, 10.131, 11.441], [4.052, 3.782, 10.358], [0.982, 3.539, 11.355], [6.418, 3.913, 7.234], [10.377, 4.962, 6.701], [2.784, 7.264, 5.809], [4.095, 7.252, 10.668], [9.033, 7.464, 14.941], [7.985, 5.573, 10.88], [5.042, 6.598, 13.267], [0.256, 6.779, 9.032], [4.015, 0.813, 10.84], [7.03, 8.064, 11.015], [2.973, 2.084, 7.113], [9.405, 7.435, 9.668], [0.846, 8.879, 5.467], [1.154, 3.751, 12.994], [8.918, 4.305, 6.456], [5.215, 5.047, 12.794], [3.574, 0.299, 26.469], [10.194, 7.297, 25.006], [6.06, 2.048, 24.705], [8.549, 5.5, 22.283], [6.058, 5.547, 24.713], [4.838, 7.388, 22.892], [7.344, 5.659, 20.42], [7.522, 3.625, 22.032], [5.016, 5.201, 21.091], [0.431, 2.259, 16.487], [0.809, 9.046, 24.713], [6.572, 4.537, 13.467], [0.806, 5.548, 24.719], [0.776, 0.293, 20.998], [9.948, 1.98, 20.849], [2.281, 2.048, 26.097], [3.255, 8.07, 19.108], [8.823, 3.796, 26.474], [8.783, 2.053, 24.51], [6.898, 8.966, 21.047], [9.979, 0.298, 22.853], [3.536, 2.054, 24.513], [5.23, 2.109, 21.028], [10.194, 3.797, 25.002], [3.604, 1.974, 22.375], [2.249, 0.219, 22.396], [0.577, 3.799, 20.972], [8.746, 2.021, 22.443], [6.059, 9.046, 24.71], [5.306, 4.074, 18.514], [10.002, 3.786, 22.837], [3.535, 9.045, 24.517], [3.572, 3.797, 26.472], [8.781, 5.546, 24.517], [2.28, 5.546, 26.102], [3.366, 8.993, 22.271], [7.454, 0.472, 22.311], [8.527, 8.999, 22.381], [2.28, 9.046, 26.101], [0.738, 7.266, 21.289], [8.823, 0.3, 26.464], [8.821, 7.297, 26.476], [7.529, 9.046, 26.098], [7.436, 7.152, 22.513], [10.197, 0.298, 24.997], [6.381, 3.796, 26.523], [3.531, 5.546, 24.516], [7.531, 2.048, 26.094], [3.571, 7.296, 26.47], [4.947, 0.298, 24.999], [6.384, 0.299, 26.523], [1.131, 3.796, 26.529], [3.551, 5.715, 22.402], [7.529, 5.546, 26.1], [1.148, 0.855, 19.017], [6.314, 3.868, 20.311], [1.134, 0.298, 26.524], [1.131, 7.299, 26.533], [6.381, 7.298, 26.526], [6.575, 10.38, 17.054], [1.94, 8.99, 20.522], [1.858, 5.24, 21.54], [4.943, 3.797, 24.998], [8.783, 9.043, 24.515], [4.209, 3.797, 22.966], [9.979, 9.046, 20.974], [0.809, 2.049, 24.71], [4.944, 7.295, 25.0], [4.368, 9.743, 20.49], [5.992, 7.084, 20.966], [9.891, 7.297, 22.879], [1.701, 7.531, 16.863], [5.497, 7.815, 18.945], [9.004, 4.072, 14.977], [9.438, 0.608, 17.744], [8.343, 1.422, 12.785], [3.551, 5.823, 15.426], [1.432, 10.422, 16.594], [7.475, 2.352, 16.438], [3.926, 9.039, 17.298], [2.119, 7.469, 22.739], [2.034, 2.452, 21.269], [5.915, 8.71, 17.289], [4.77, 0.214, 22.834], [8.519, 6.592, 16.46], [5.865, 7.786, 15.602], [9.786, 8.828, 13.61], [2.217, 8.716, 11.542], [7.598, 0.036, 11.712], [3.824, 7.281, 20.806], [9.991, 1.887, 13.667], [0.065, 3.21, 14.871], [5.912, 0.184, 21.03], [0.753, 4.244, 18.997], [6.892, 3.685, 15.18], [3.934, 4.151, 13.371], [1.408, 6.85, 19.302], [7.725, 2.83, 19.114], [5.149, 3.629, 15.748], [1.426, 6.613, 10.154], [6.708, 0.53, 19.407], [2.336, 6.4, 12.575], [10.064, 5.924, 17.265], [8.692, 10.171, 14.059], [3.449, 6.21, 18.101], [1.371, 5.559, 17.914], [2.274, 8.879, 15.862], [7.756, 7.872, 17.521], [6.033, 8.982, 13.268], [7.148, 5.293, 16.269], [1.162, 4.78, 15.282], [2.552, 5.22, 14.024], [4.237, 4.711, 17.164], [7.737, 1.37, 17.99]]}, "structure_after_r2SCAN": {"cell_angstrom": [10.5, 10.5, 32.0], "elements": "Si Si O O Si O O Si O Si Si Si O O O O Si Si O O O O Si O O O O O Si O Si O O O O O Si O Si O Si O O O O O O O O O Si O Si Si Si Si O Si O O O O O Si Si O O O O O O Si O Hf O Hf O O O O O O O O O Hf O Hf Hf O O O O O O Hf Hf O Hf Hf O O O O O O Hf Hf O Hf Hf Hf O O Hf O Hf O O Hf O Hf O O Hf Hf O Hf O O O O O O Hf O O O O Hf O Hf O O O O O Nb O O O O O O Nb O Nb O Nb O O O O Nb Nb O Nb O O O O O O O O O O Nb Nb O O O O Nb Nb Nb", "tags": "011000010001101000101101010110100101011010111000000101110001111011010101222121111121211212211212111121122221112122212222222212112221112211221111111111111111111111111111111111111111111111", "positions_angstrom": [[4.136, 7.156, 6.666], [6.435, 9.393, 11.729], [8.3, 2.87, 11.496], [8.192, 3.64, 8.984], [0.783, 10.255, 6.318], [3.46, 0.611, 9.35], [5.888, 6.121, 8.885], [0.55, 0.885, 17.463], [10.328, 5.417, 8.263], [1.398, 2.364, 6.812], [1.23, 7.497, 6.237], [5.151, 7.922, 14.098], [7.082, 1.992, 13.833], [1.045, 3.868, 6.388], [2.441, 3.846, 10.662], [9.166, 0.664, 9.183], [3.33, 0.616, 7.743], [4.938, 7.411, 9.282], [9.956, 5.556, 20.787], [4.761, 0.127, 7.204], [4.597, 2.31, 10.835], [9.253, 7.575, 12.223], [5.347, 4.935, 7.863], [0.147, 10.094, 12.322], [4.253, 4.158, 8.772], [3.706, 8.567, 14.446], [7.31, 9.97, 7.419], [10.264, 4.436, 10.766], [8.4, 7.14, 10.916], [4.71, 5.647, 6.547], [8.666, 4.113, 10.494], [0.608, 2.029, 8.193], [0.932, 1.259, 5.683], [0.987, 10.322, 9.872], [3.703, 7.352, 8.225], [5.006, 4.796, 11.175], [5.804, 9.42, 7.487], [2.689, 0.67, 11.796], [2.53, 7.212, 11.152], [8.168, 1.87, 7.038], [0.175, 1.163, 9.5], [9.794, 10.191, 6.914], [2.663, 3.88, 17.233], [5.119, 10.182, 11.186], [0.97, 8.66, 14.425], [0.265, 6.257, 5.794], [1.03, 7.616, 7.867], [5.348, 8.243, 6.419], [2.071, 10.156, 7.336], [5.714, 8.797, 8.991], [7.937, 3.423, 7.411], [0.443, 2.059, 10.836], [8.584, 0.428, 7.661], [1.474, 10.125, 11.416], [4.049, 3.767, 10.349], [0.989, 3.523, 11.34], [6.418, 3.913, 7.234], [10.377, 4.962, 6.701], [2.784, 7.264, 5.809], [4.091, 7.26, 10.663], [9.044, 7.439, 14.898], [7.995, 5.559, 10.87], [5.065, 6.549, 13.228], [0.256, 6.779, 9.032], [4.01, 0.801, 10.843], [7.022, 8.038, 10.976], [2.973, 2.084, 7.113], [9.399, 7.434, 9.644], [0.846, 8.879, 5.467], [1.165, 3.729, 12.974], [8.918, 4.305, 6.456], [5.236, 5.0, 12.759], [3.579, 0.221, 26.355], [10.199, 7.218, 24.891], [6.065, 1.969, 24.591], [8.56, 5.424, 22.173], [6.063, 5.468, 24.598], [4.845, 7.316, 22.772], [7.356, 5.575, 20.319], [7.534, 3.539, 21.938], [5.038, 5.12, 20.992], [0.428, 2.211, 16.442], [0.814, 8.967, 24.599], [6.604, 4.485, 13.399], [0.811, 5.469, 24.604], [0.787, 0.212, 20.903], [9.967, 1.909, 20.74], [2.286, 1.969, 25.983], [3.273, 8.008, 19.026], [8.827, 3.717, 26.36], [8.788, 1.974, 24.396], [6.921, 8.883, 20.947], [9.996, 0.218, 22.734], [3.541, 1.976, 24.399], [5.252, 2.017, 20.914], [10.198, 3.719, 24.888], [3.626, 1.899, 22.263], [2.268, 0.148, 22.283], [0.597, 3.724, 20.861], [8.768, 1.947, 22.333], [6.064, 8.968, 24.596], [5.32, 3.986, 18.443], [10.021, 3.712, 22.716], [3.539, 8.967, 24.402], [3.577, 3.718, 26.358], [8.785, 5.468, 24.403], [2.285, 5.467, 25.988], [3.372, 8.908, 22.176], [7.474, 0.404, 22.173], [8.547, 8.919, 22.269], [2.285, 8.967, 25.986], [0.747, 7.18, 21.172], [8.828, 0.221, 26.35], [8.826, 7.218, 26.361], [7.534, 8.967, 25.984], [7.447, 7.071, 22.407], [10.202, 0.219, 24.883], [6.386, 3.717, 26.409], [3.536, 5.468, 24.401], [7.536, 1.969, 25.98], [3.576, 7.218, 26.356], [4.952, 0.219, 24.885], [6.388, 0.22, 26.409], [1.136, 3.717, 26.415], [3.557, 5.631, 22.287], [7.534, 5.467, 25.986], [1.163, 0.82, 18.938], [6.325, 3.782, 20.238], [1.139, 0.22, 26.409], [1.136, 7.22, 26.419], [6.386, 7.219, 26.412], [6.558, 10.344, 16.898], [1.946, 8.909, 20.425], [1.872, 5.18, 21.395], [4.948, 3.718, 24.884], [8.788, 8.965, 24.401], [4.225, 3.715, 22.844], [9.979, 8.974, 20.851], [0.814, 1.97, 24.596], [4.949, 7.216, 24.885], [4.375, 9.642, 20.382], [6.007, 7.004, 20.856], [9.9, 7.221, 22.756], [1.7, 7.465, 16.716], [5.514, 7.746, 18.849], [9.026, 4.077, 14.946], [9.45, 0.503, 17.659], [8.356, 1.389, 12.757], [3.586, 5.776, 15.367], [1.439, 10.356, 16.542], [7.529, 2.304, 16.351], [3.932, 8.984, 17.209], [2.126, 7.384, 22.62], [2.063, 2.4, 21.174], [5.923, 8.675, 17.214], [4.793, 0.127, 22.716], [8.514, 6.555, 16.403], [5.88, 7.724, 15.549], [9.781, 8.821, 13.582], [2.19, 8.708, 11.527], [7.62, -0.006, 11.682], [3.83, 7.178, 20.691], [10.002, 1.868, 13.629], [0.071, 3.188, 14.834], [5.924, 0.09, 20.926], [0.76, 4.191, 18.88], [6.91, 3.638, 15.129], [3.946, 4.109, 13.321], [1.426, 6.79, 19.176], [7.735, 2.717, 19.029], [5.167, 3.565, 15.673], [1.427, 6.6, 10.145], [6.699, 0.398, 19.272], [2.349, 6.38, 12.55], [10.056, 5.879, 17.19], [8.7, 10.164, 14.06], [3.466, 6.155, 17.996], [1.378, 5.492, 17.796], [2.3, 8.841, 15.783], [7.777, 7.844, 17.466], [6.062, 8.937, 13.233], [7.124, 5.268, 16.201], [1.196, 4.729, 15.267], [2.569, 5.186, 13.986], [4.271, 4.65, 17.102], [7.747, 1.276, 17.893]]}, "run_times": ["melt and quench of 2 cells with the learned potential PET-MAD, 64 runs (186 atoms): 3,165 to 6,610 s each on 4 vCPUs (AMD EPYC, Intel Xeon).", "r²SCAN relaxation, 128 runs (186 atoms): 113 to 1,153 s each on 16 vCPUs (AMD EPYC, Intel Xeon).", "HSE06 single point, 4 runs (186 atoms): 591 to 1,228 s each on 16 vCPUs (AMD EPYC, Intel Xeon)."]}